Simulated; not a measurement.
{"formula": "C16H15N3O", "space_group": "P-1", "property": "effective masses", "method": {"name": "r²SCAN+rVV10 without spin–orbit coupling or phonons, as the bare bands' conductivity masses, averaged over each edge's carriers at 300 K", "program": "The DFT code and BoltzTraP2 26.3.1"}, "notes": ["A carrier's mass is the harmonic mean over directions.", "The distance to the next band is the least at one k-point, among the states within 0.1 eV of the edge.", "A density-of-states mass gives the effective density of states at 300 K, and can lie under the conductivity mass where a band isn't parabolic.", "Values are capped at 50 mₑ. A heavier mass is only rough, and the interpolation's noise can make it far too light.", "Coordinates of k are in the reciprocal axes of the conventional cell.", "The remaining notes are on the crystal's structure and ground state.", "In a crystal of molecules, the gap in r²SCAN+rVV10 was typically 35 to 45% narrower than by G₀W₀ in our tests."], "structure": {"cell": {"a": 8.2, "b": 9.401, "c": 9.551, "alpha": 80.41, "beta": 66.36, "gamma": 74.91}, "sites": [["C", "2i", 0.0022, 0.1478, 0.3615], ["C", "2i", 0.0168, 0.2639, 0.7953], ["C", "2i", 0.0465, 0.7085, 0.692], ["C", "2i", 0.159, 0.1322, 0.8047], ["C", "2i", 0.1803, 0.0883, 0.9445], ["C", "2i", 0.1953, 0.1126, 0.3136], ["C", "2i", 0.2581, 0.2365, 0.2328], ["C", "2i", 0.2682, 0.0487, 0.6788], ["C", "2i", 0.3071, 0.9614, 0.9577], ["C", "2i", 0.3738, 0.4637, 0.3457], ["C", "2i", 0.3922, 0.9213, 0.6933], ["C", "2i", 0.3868, 0.4313, 0.7947], ["C", "2i", 0.4132, 0.8763, 0.8328], ["C", "2i", 0.4482, 0.2626, 0.1536], ["C", "2i", 0.4634, 0.5767, 0.3405], ["C", "2i", 0.4716, 0.3919, 0.2119], ["H", "2i", 0.0079, 0.2067, 0.5979], ["H", "2i", 0.09, 0.9239, 0.5745], ["H", "2i", 0.0947, 0.1523, 0.0428], ["H", "2i", 0.1101, 0.448, 0.1798], ["H", "2i", 0.1443, 0.6356, 0.3234], ["H", "2i", 0.1776, 0.6397, 0.6834], ["H", "2i", 0.2574, 0.0832, 0.5682], ["H", "2i", 0.2802, 0.0077, 0.3311], ["H", "2i", 0.2543, 0.4353, 0.4376], ["H", "2i", 0.278, 0.5829, 0.9669], ["H", "2i", 0.2817, 0.3682, 0.843], ["H", "2i", 0.3227, 0.9277, 0.0668], ["H", "2i", 0.4239, 0.6533, 0.4267], ["H", "2i", 0.4731, 0.8547, 0.5961], ["H", "2i", 0.4744, 0.2882, 0.0309], ["O", "2i", 0.0506, 0.6441, 0.1055], ["N", "2i", 0.0373, 0.7189, 0.3226], ["N", "2i", 0.1093, 0.3434, 0.2306], ["N", "2i", 0.3841, 0.5432, 0.8711]], "relaxed_in": "r²SCAN+rVV10", "starting_structure": "a measured one from the Crystallography Open Database"}, "values": {"electron_mass_mₑ": 8.1, "electron_masses_by_direction_mₑ": {"at 11° from [10−1]": 4.9, "at 18° from the normal to the ac plane": 7.4, "at 16° from [111]": 33}, "electron_density_of_states_mass_mₑ": 5.7, "effective_density_of_conduction_states_at_300_K_per_cm3": 3.4e+20, "conduction_bottom_at": "zone-boundary point k = (0.5, 0.5, 0)", "distance_to_the_next_conduction_band_eV": 0.09, "hole_mass_mₑ": 24, "hole_masses_by_direction_mₑ": {"at 17° from the normal to the ab plane": 13, "at 16° from a": 35, "at 14° from b": "over 50"}, "hole_density_of_states_mass_mₑ": 11, "effective_density_of_valence_states_at_300_K_per_cm3": 8.7e+20, "valence_top_at": "zone-boundary point k = (0.5, 0, 0)", "distance_to_the_next_valence_band_eV": 0.12}, "ground_state": {"method": "r²SCAN+rVV10", "program": "dft", "energy_above_hull_meV_per_atom": 170, "magnetic_order": "none"}, "notes_on_the_results": {"notes": ["Holes, whose edge lies at the zone-boundary point k = (0.5, 0, 0): 12.9 mₑ at 17° from the normal to the ab plane, 35.0 at 16° from a and 53 at 14° from b, with a harmonic mean of 24.0. Their density-of-states mass, with all bands and valleys, is 10.6 mₑ. At the edge's own wavevector, the next band lies 0.22 eV lower. Among the states within 0.1 eV of the edge, that vertical distance falls to about 0.12 eV."], "on_the_method": {"known_error": "We have no test on crystals of molecules or on bands as narrow as its electrons' and holes', whose masses depend strongly on the functional, and whose real carriers often hop as small polarons."}}, "run_times": {"this_property": ["r²SCAN+rVV10 single point with band energies, 4 runs (70 atoms, 18 k-points): from 19 s (bands at 42 k-points) to 67 s (bands at 320 k-points) on 16 vCPUs (AMD EPYC), summing to 2.9 min.", "BoltzTraP2, band interpolation and Boltzmann transport (70 atoms, 6 bands, 271 irreducible k-points): 3 s on 4 vCPUs (AMD EPYC).", "Together these used 47 vCPU-minutes."]}}